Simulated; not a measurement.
{"fragment": "Br", "formula": "Br", "face": "β-Mo₂N(001)", "about": "Part of a network of reactions for the thermal atomic layer deposition of Mo2N on itself. The slab was cut from the crystal at rev-vdW-DF2's lattice (a = 4.244, c = 7.987 Å), and is 10.3 Å thick, with its lowest 67% of atoms held and Mo and N outermost. In rev-vdW-DF2 it had the lowest surface energy of 12 endings with the film's own formula, of 8 low-index faces that aren't polar, each in its smallest cell. In rev-vdW-DF2's tests of this slab with Cl, CO and an adatom, a finer k-mesh than the energies' moved an energy of adsorption by up to 0.03 eV (1.3%), a wider cell (where the site was the same) by 0.01 eV (0.4%), and more held layers by 0.01 eV (0.6%), where the percentages are of those energies' mean size. In rev-vdW-DF2 3.5% of the bulk crystal's phonon modes are imaginary, down to 125i cm⁻¹, so it may distort, though this slab didn't. By that functional's static energies this ending would take up more N wherever the film is stable, so a lone fragment here binds to a face that would probably be partly covered. Vibrations are taken on a rigid slab, so by the reduced mass the stretch of a bond to one of its N, other than H's, can be a quarter or more too low. The film is taken to be this form of the crystal, though it may grow in another, or be amorphous.", "method": "Plane-wave PAW DFT. rev-vdW-DF2 made the structures and vibrations, from starts that learned potentials proposed, and r²SCAN+rVV10, optB88-vdW and RPBE are single points on those structures. optB88-vdW is close kin to rev-vdW-DF2, so their agreement shows little, and RPBE has no dispersion, so it binds large fragments too weakly. A star marks what is adsorbed. Each fragment is alone in its cell on a clean face, where a film that grows is crowded and rough. Energies are electronic, with no zero-point energy unless they say so. The slab is Mo72N36, with its lowest 72 atoms held, in a cell of 1.08 nm² by 25 Å, with a dipole correction. Its k-mesh is 2×2 shifted for structures and 3×3 shifted for energies, which are extrapolated from a Gaussian smearing of 0.2 eV. Each energy had a search for lower electronic states. rev-vdW-DF2's also tested for a magnet, and the other methods have spin only where it found one. Free molecules and solids were relaxed in rev-vdW-DF2 too, in cells and meshes of their own, and each method has one cutoff for them and the slab. Atoms count as bonded within 1.22 times the sum of their covalent radii plus 0.1 Å, and hollows of different stacking aren't told apart. Wavenumbers are with the slab held still, so by the reduced mass the stretch of a bond to one of its atoms is too low, by up to about half where that atom is much the lighter.", "search": "The learned potential PET-MAD relaxed 32 starts, which were made by docking it at random sites. Another learned potential relaxed 48 more starts. DFT relaxed 2 of the proposed structures.", "known_errors": ["Against 9 binding energies of H, O and small molecules on Ru, Rh and Ir, derived from measurements, the mean absolute error was 0.33 eV (29% of the mean size) in rev-vdW-DF2, 0.49 (43%) in r²SCAN+rVV10, 0.33 (29%) in optB88-vdW and 0.29 (25%) in RPBE. In rev-vdW-DF2, all of them were too strong. RPBE's error is mostly that of NH₃ and two alkanes, which it binds too weakly or not at all. In rev-vdW-DF2, 7 differences between them of over 0.2 eV (0.61 on average) were 25% off, and 100% had the right sign. So rev-vdW-DF2 missed our pass mark (0.2 eV and 25%, with differences under 50% off and 85% right in sign). Trends between faces are barely tested. No measured case had a halogen, a precursor or a large ligand, or was on Mo or a compound.", "A random 75 early fragments were searched again, about three times as hard and from another seed. In rev-vdW-DF2 that found a state over 0.1 eV lower (3% of a mean formation energy) in 6 of them, by at most 0.8 eV. The larger ones among them had had about 50 to 65 starts on PET-MAD, where later ones have 112."], "adsorption_energy_eV": {"reaction": "Br(g) → Br*", "unpaired_electrons_in_the_gas": 1, "rev-vdW-DF2": -3.98, "r²SCAN+rVV10": -4.15, "optB88-vdW": -3.96, "RPBE": -3.29, "range": "0.86 eV, 22% of their mean size (0.19 eV without RPBE)", "signs": "agree"}, "formation_energy_eV": {"reaction": "HBr(g) → Br* + 0.5 H2(g)", "rev-vdW-DF2": -2.29, "r²SCAN+rVV10": -2.46, "optB88-vdW": -2.33, "RPBE": -1.7, "range": "0.76 eV, 35% of their mean size (0.17 eV without RPBE)", "signs": "agree"}, "desorption": {"about": "Whole, by detailed balance with an ideal gas, assuming that every collision sticks with no barrier, on 15 sites a nm². It may react sooner. The adsorbate's atoms vibrate harmonically on a rigid slab, with imaginary modes and those under 50 cm⁻¹ raised to that, which understates the entropy of what is loosely bound.", "°C": [200, 300, 400], "rev-vdW-DF2_zero_point_change_on_adsorbing_eV": 0.01, "free_energy_of_adsorption_at_10_Pa_eV": {"rev-vdW-DF2": [-3.02, -2.82, -2.62], "r²SCAN+rVV10": [-3.19, -2.99, -2.79], "optB88-vdW": [-3.0, -2.8, -2.6], "RPBE": [-2.33, -2.13, -1.93]}, "log10_rate_constant_per_s": {"rev-vdW-DF2": [-28.2, -20.9, -15.7], "r²SCAN+rVV10": [-30.0, -22.3, -17.0], "optB88-vdW": [-28.0, -20.7, -15.6], "RPBE": [-20.9, -14.8, -10.6], "range": [9.1, 7.5, 6.4], "range_without_RPBE": [2.0, 1.6, 1.4]}}, "in_rev-vdW-DF2": {"bonded": "Br to 4 Mo", "bonds_to_the_slab_Å": {"Br1–Mo(s)": [2.86, 2.86, 2.93, 2.94]}, "bader_charge_e": -0.53, "work_function_eV": {"clean": 4.15, "with_it": 4.25}, "d_band_centre_of_the_bonded_atoms_when_clean_eV": -0.3, "largest_move_of_a_slab_atom_Å": 0.07, "wavenumbers_cm-1": "35 56 124", "structure_Å": "Br1 0.00 0.00 1.73; Mo(s) -1.47 -1.46 -0.34; Mo(s) 1.48 1.48 -0.34; Mo(s) -1.44 1.46 -0.25; Mo(s) 1.45 -1.45 -0.25"}, "run_times": ["a search for a fragment's poses with the learned potential PET-MAD (109 atoms): 99 s on 16 vCPUs (Intel Xeon).", "relaxations with a learned potential, and not DFT (109 atoms): 3 s on one shared H100.", "rev-vdW-DF2 relaxation of a slab, 3 runs (108 to 109 atoms): 56 to 120 s each on 16 vCPUs (AMD EPYC, Intel Xeon).", "rev-vdW-DF2 single point on a slab, with a search for lower electronic states, 3 runs (108 to 109 atoms): 35 to 473 s each on 16 vCPUs (AMD EPYC, Intel Xeon).", "r²SCAN+rVV10 single point on a slab, with a search for lower electronic states, 2 runs (108 to 109 atoms): 230 to 332 s each on 16 vCPUs (AMD EPYC, Intel Xeon).", "optB88-vdW single point on a slab, with a search for lower electronic states, 2 runs (108 to 109 atoms): 72 to 247 s each on 16 vCPUs (AMD EPYC, Intel Xeon).", "RPBE single point on a slab, with a search for lower electronic states, 2 runs (108 to 109 atoms): 180 to 207 s each on 16 vCPUs (Intel Xeon).", "rev-vdW-DF2 force constants of an adsorbate by finite differences in the DFT code (109 atoms): 124 s on 16 vCPUs (Intel Xeon)."]}